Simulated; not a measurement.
{"formula": "Sr2GaAsSe5", "space_group": "Cmc2_1", "property": "surface energy and band edges", "of": {"face": "(0 1 0)", "termination": "AsSe, with Se at 0.55 Å beneath it as cut"}, "method": {"name": "r²SCAN+rVV10 on a slab, with HSE06 for the band edges that are marked so", "program": "dft", "known_error": "In our tests on ten faces, ionisation energies were on average 0.4 eV off in HSE06 and 0.8 in r²SCAN, and up to 1.1 and 1.7 too low (MgO), and seven faces' affinities 0.3 and 0.4 eV off on average, and up to 0.9 and 1.2; the surface energy is untested."}, "notes": ["The band edges are the crystal's own, and leave out the face's states in the gap.", "The cut breaks 7.9 Sr–Se (3.09 to 3.44 Å) and 4.0 As–Se (2.44 Å) bonds per nm², for the two new faces together.", "The slab is bare and stoichiometric. A learned potential (PET-OMat) chose its cut and starting positions, from which r²SCAN+rVV10 relaxed it, with its middle held. A reconstruction may have been missed.", "The remaining notes are on the crystal's structure and ground state.", "The gap in r²SCAN+rVV10 is typically 20 to 30% too narrow, by our tests."], "values": {"surface_energy_J_per_m2": 0.64, "ionisation_energy_eV": 5.8, "electron_affinity_eV": 4.47, "ionisation_energy_hse06_eV": 5.97, "electron_affinity_hse06_eV": 4.28, "gap_at_face_eV": 0.83, "filled_surface_states_above_valence_top_eV": 0.28, "empty_surface_states_below_conduction_bottom_eV": 0.22, "tensile_surface_stress_averaged_over_directions_N_per_m": 0.4, "outer_atoms_move_out_from_slab_middle_A": {"As": -0.37, "Se": -0.09}}, "structure": {"cell": {"a": 4.032, "b": 18.259, "c": 12.515}, "sites": [["Sr", "4a", 0, 0.1116, 0], ["Sr", "4a", 0, 0.1283, 0.378], ["Ga", "4a", 0, 0.4358, 0.2418], ["As", "4a", 0, 0.2183, 0.661], ["Se", "4a", 0, 0.0453, 0.6333], ["Se", "4a", 0, 0.2804, 0.0209], ["Se", "4a", 0, 0.3115, 0.3142], ["Se", "4a", 0, 0.3507, 0.6861], ["Se", "4a", 0, 0.4981, 0.905]], "relaxed_in": "r²SCAN+rVV10", "starting_structure": "a calculated one from the Alexandria database", "slab": {"atoms": 54, "thickness_A": 27.4, "surface_cell": {"a": 4.03, "b": 12.51, "gamma": 90.0}}}, "ground_state": {"method": "r²SCAN+rVV10", "program": "dft", "energy_above_hull_meV_per_atom": 16, "magnetic_order": "none"}, "notes_on_the_results": {"notes": ["Another cut of this face gives 0.66 J/m²."]}, "run_times": {"this_property": ["The learned potential PET-OMat, first guess at the structure, which DFT may not use (18 atoms): 12 s on 4 vCPUs (AMD EPYC).", "The learned potential PET-OMat, screening and relaxations of candidate slabs, 3 runs (at most 128 atoms): from 90 s (1 face) to 10 min (14 faces) on 16 vCPUs (AMD EPYC), summing to 13 min.", "r²SCAN+rVV10 relaxation in a fixed cell, 10 runs (cell with vacuum): from 73 s (36 atoms, 8 k-points, 7 steps) to 7.8 min (162 atoms, 2 k-points, 10 steps) on 16 vCPUs (Intel Xeon), summing to 35 min.", "r²SCAN+rVV10 single point, 14 runs: from 25 s (18 atoms, 84 k-points) to 6.5 min (162 atoms, 4 k-points, cell with vacuum) on 16 vCPUs, summing to 29 min.", "r²SCAN+rVV10 single point, 2 runs (18 atoms): 45 s (32 k-points) and 50 s (48 k-points) on 4 vCPUs (Intel Xeon).", "r²SCAN+rVV10 single point with band energies, 5 runs (cell with vacuum): from 3.5 min (54 atoms, 21 k-points, bands at 21 k-points) to 20 min (162 atoms, 4 k-points, bands at 9 k-points) on 16 vCPUs, summing to 46 min.", "r²SCAN+rVV10 single point with band energies, 2 runs (18 atoms, bands at 1 k-point): 38 s (20 k-points) and 64 s (60 k-points) on 4 vCPUs (Intel Xeon).", "HSE06 single point with band energies (18 atoms, 60 k-points, bands at 2 k-points): 38 s on 32 vCPUs (AMD EPYC).", "HSE06 single point, 3 runs (cell with vacuum): from 3.8 min (36 atoms, 8 k-points) to 5.1 min (108 atoms, 1 k-point) on 16 vCPUs (Intel Xeon), summing to 14 min.", "Together these used 37 vCPU-hours.", "These runs were for 5 cuts of its faces together."]}}